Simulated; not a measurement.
{"series": "Guests put into the same voids of amorphous Ir₄₅Ta₅₅, in which only the guest changes", "guest": "Mo", "host": "amorphous Ir₄₅Ta₅₅", "what": "One extra Mo atom, put in turn into each cell's roomiest void and the roomiest that lies 4.5 Å or more from that, and the lowest way that was found out of the place in which it comes to rest. That can be the site of a host atom, which it has pushed away. These are single hops, often uphill or with neighbours moving too, and not a path across the film.", "method": "Plane-wave PAW DFT in our DFT code, in neutral cells at the host's own lattice, with a Gaussian smearing of 0.1 eV and no vibrational terms. r²SCAN relaxed the atoms to about 0.025 eV/Å, and ran climbing-image elastic bands to 0.06, at the one k-point (¼, ¼, ¼) and without the program's default test that a top has only one unstable direction. Its energies are single points with a search for lower electronic states, on a shifted 2×2×2 mesh, with a smooth cutoff centred on 570 eV, and are extrapolated to no smearing. PBEsol and RPBE have the same structures, scaled to the host's volume in that functional, with no relaxation or search of their own, so a very low barrier can come out negative. They start from r²SCAN's state, or for a foreign guest from V to Ni afresh, with a moment on it.", "search": "The learned potential PET-MAD-S 1.6 let the guest fall, up to six times, to any lower state that it found within 2 Å or behind a barrier under 0.3 eV. It then pulled it in up to 16 directions until it rested in a well 2 Å or more away, and relaxed up to six of those paths. r²SCAN ran up to four of the lowest. From r²SCAN's start, another learned potential then made bands to up to 32 points around the guest, and r²SCAN ran up to three of the lowest. Where r²SCAN met a lower start, both searches proposed again from there, for up to six rounds in all. r²SCAN's lowest band from the last start that moves the guest 1.8 Å or more is given, with any that ends in a well preferred. In 1 of the voids a like guest's result pointed to a much lower path or site, so its path, or its whole structure with this guest in its place, was tried too, with more rounds from any lower start. ", "definitions": "The solution energy is the cell's with the guest, less the host's and that of an atom of the guest's element. Where the host relaxed to a lower state once the guest was taken out, that state is the reference (host_settled_by_eV). The barrier is the path's top over its start, and the top over the element is the sum of those two. Any settling of the glass along the path counts in its top and end. An element's reference is its crystal, relaxed in each functional: body-centred cubic Mo. A rate is (kT/h) exp(−barrier/kT), with that prefactor assumed, for a guest that is already at the start. It ignores the hop back, and so is no rate of diffusion. Neighbours lie within 0.45 Å of the sum of the two covalent radii. Charges and volumes are Bader's, and are null where the program warned of unstable basins at or beside the guest, and for Be, whose charges proved erratic. Moments are Hirshfeld's, and in a host that is otherwise no magnet a small one on the cell alone may be an artefact. atoms_near lists those within 3.6 Å of the guest, by their x, y and z from it in Å. band is at the one k-point, and gives each image's distance of the guest from its start in Å, and its energy in eV. Of the other bands, an unfinished one was usually stopped as too high, so its top is no saddle, and one to no well ends under 0.05 eV below its top. band's_warnings are the program's own codes. estimated_change_at_a_relaxed_volume_eV comes from the pressures and the bulk modulus, and isn't included in any value.", "lab_check": "This missed its check. In 16 scored cases in glasses of metals alone, the main method's mean barrier was on average 48% from the measured activation energy of diffusion (Hahn et al., 1987; Dörner and Mehrer, 1991; Sharma et al., 1994; Faupel et al., 2003; Rigoni et al., 2024), and too low in all, where our mark was 20%. So these single hops' barriers and rates shouldn't be taken for those of long-range diffusion. Changes between guests in one glass were off by a mean of 0.18 eV, or 65% of their measured size, and 8 of the 8 over 0.3 eV had the right sign. Ag's mean barrier in CuZr was 32% over a doubtful measurement that we had set aside beforehand. No solution energy was checked.", "known_errors": "Sites differ, so in nitrides and carbides a case's mean solution energy has a standard error of about 0.24 eV (34% of its typical size), and its mean barrier one of 0.23 eV (18%). In other hosts those are 0.16 eV (26%) and 0.18 eV (16%). A missed path leaves a barrier too high, and a missed site leaves a solution energy too high and usually its barrier too low. A settling of the glass that no run exposed counts as binding, and leaves a solution energy too low. The later rounds of the search lowered the first round's top by over 0.1 eV in 161 of 791 voids. In 5% of hops the motion across the top is chiefly the host's, so the barrier of the guest's own step may differ. In 15 cases, a search twice as hard from another seed moved 90 solution energies by a mean of 0.24 eV (31% of their mean size): 22 down and 14 up by over 0.1 eV, and at worst by 2.0. It moved 88 barriers by a mean of 0.29 eV (22% of their mean size): 22 down and 24 up by over 0.1 eV, and at worst by 2.5. It moved those 15 cases' mean barriers by a mean of 0.16 eV (12% of their mean size). Going from the one k-point to the mesh moved 1309 barriers of voids and vacancies by a mean of 0.05 eV (5% of their mean size), and a 3×3×3 mesh then moved 16 voids' barriers by a mean of 0.02 eV (1% of their mean size). VASP's r²SCAN, on the same structures, differed from 23 barriers by a mean of 0.005 eV (0.5% of their mean size). The test of a top's order left 13 voids' barriers unchanged, 12 of them in metallic glasses. Three more, in trial cells of nitrides, gave no comparison, as the repeat found a lower start. No larger cell was tried.", "the_host": {"cells": "3 periodic cells with no surface, chosen from four or five for a low energy and no strong Bragg peak, though so small a cell can be partly ordered or demixed. Learned potentials quenched them from the melt (NEP89, under 1 GPa, at about 40 and 100 K/ps; PET-MAD-S 1.6 at about 70 K/ps). The learned PET-MAD-S 1.6 annealed each briefly and kept whichever of 630 or more local disturbances, swaps of unlike atoms among them, lowered it, and r²SCAN relaxed it to about zero stress. Such a glass can still settle further, and a deposited film can be more porous, less pure or crystalline.", "atoms_in_a_cell": {"Ir": 45, "Ta": 55}, "in_r²SCAN_without_spin": {"density_g_cm3": 18.39, "one_cell's_rough_bulk_modulus_GPa": 260, "states_at_the_Fermi_level_per_eV_and_atom": 0.63, "mean_Bader_charges_e": {"Ir": -1.43, "Ta": 1.17}}}, "over_the_voids": {"solution_energy_eV": {"count": 6, "mean": {"r²SCAN": 0.66, "PBEsol": 0.29, "RPBE": 0.51}, "r²SCAN's_range": [0.25, 1.09], "r²SCAN's_standard_error": 0.13, "methods'_agreement_beyond_0.05_eV": {"on_each_member's_sign": {"agree": 4, "disagree": 2}, "on_each_pair's_order": {"agree": 13, "disagree": 1, "too_close_to_tell": 1}}}, "barrier_eV": {"count": 6, "mean": {"r²SCAN": 1.38, "PBEsol": 1.46, "RPBE": 1.3}, "r²SCAN's_range": [0.77, 2.23], "r²SCAN's_standard_error": 0.22, "methods'_agreement_beyond_0.05_eV": {"on_each_member's_sign": {"agree": 6, "disagree": 0}, "on_each_pair's_order": {"agree": 14, "disagree": 1}}}, "top_over_the_element_eV": {"count": 6, "mean": {"r²SCAN": 2.04, "PBEsol": 1.75, "RPBE": 1.82}, "r²SCAN's_range": [1.39, 2.75], "r²SCAN's_standard_error": 0.25, "methods'_agreement_beyond_0.05_eV": {"on_each_member's_sign": {"agree": 6, "disagree": 0}, "on_each_pair's_order": {"agree": 12, "disagree": 0, "too_close_to_tell": 3}}}}, "voids": [{"cell": 1, "took_the_site_of_a_host_atom": "Ir", "solution_energy_eV": {"r²SCAN": 1.09, "PBEsol": 0.94, "RPBE": 1.0}, "barrier_eV": {"r²SCAN": 1.65, "PBEsol": 1.49, "RPBE": 1.48}, "top_over_the_element_eV": {"r²SCAN": 2.75, "PBEsol": 2.43, "RPBE": 2.48}, "end_over_start_eV": {"r²SCAN": 0.16, "PBEsol": 0.07, "RPBE": 0.19}, "log10_of_the_hop's_rate_per_s": {"100 °C": {"r²SCAN": -9.5, "PBEsol": -7.3, "RPBE": -7.1, "spread": 2.4}, "400 °C": {"r²SCAN": 0.8, "PBEsol": 2.0, "RPBE": 2.1, "spread": 1.3}}, "in_r²SCAN": {"start's_distance_from_the_void_Å": 1.2, "at_the_start": {"neighbours": {"Ir": {"count": 2, "shortest_Å": 2.57, "mean_Å": 2.87}, "Ta": {"count": 10, "shortest_Å": 2.44, "mean_Å": 2.96}}, "charge_e": -0.33, "volume_Å³": 17.5, "moment_μB": 0.0}, "host_atoms_displaced_over_1_Å_at_the_start": {"Ir": 1}, "rise_in_the_cell's_pressure_on_insertion_GPa": 2.16, "estimated_change_at_a_relaxed_volume_eV": {"solution_energy": -0.1, "barrier": -0.01}, "at_the_top": {"neighbours": {"Ir": {"count": 3, "shortest_Å": 2.46, "mean_Å": 2.65}, "Ta": {"count": 7, "shortest_Å": 2.54, "mean_Å": 2.83}}, "charge_e": -0.22, "volume_Å³": 16.2, "moment_μB": 0.0}, "moving_most_across_the_top": "Ir, 2.5 Å from the guest", "at_the_end": {"neighbours": {"Ir": {"count": 6, "shortest_Å": 2.77, "mean_Å": 3.0}, "Ta": {"count": 7, "shortest_Å": 2.66, "mean_Å": 2.98}}, "charge_e": 0.23, "volume_Å³": 16.2, "moment_μB": 0.0}, "jump_Å": 2.57, "neighbours_left_behind": 6, "other_atoms_that_moved_over_1_Å": ["Ta 2.3", "Ir 1.9"], "band": [[0.0, 0.0], [0.3, 0.16], [0.6, 0.7], [1.1, 1.63], [1.4, 1.66], [1.5, 1.48], [2.0, 1.13], [2.3, 0.62], [2.6, 0.19]], "other_bands'_tops_eV": ["1.66", "2.62 (unfinished)", "3.19 (unfinished)"], "moved_with_spin": false, "rise_in_the_cell's_pressure_from_start_to_top_GPa": 0.11}}, {"cell": 1, "solution_energy_eV": {"r²SCAN": 0.66, "PBEsol": 0.43, "RPBE": 0.61}, "end_over_start_eV": {"PBEsol": 1.18, "RPBE": 0.95}, "log10_of_the_hop's_rate_per_s": {"100 °C": {"r²SCAN": -7.9, "PBEsol": -8.5, "RPBE": -6.7, "spread": 1.8}, "400 °C": {"r²SCAN": 1.6, "PBEsol": 1.3, "RPBE": 2.3, "spread": 1.0}}, "in_r²SCAN": {"start's_distance_from_the_void_Å": 0.9, "at_the_start": {"neighbours": {"Ir": {"count": 5, "shortest_Å": 2.75, "mean_Å": 2.87}, "Ta": {"count": 7, "shortest_Å": 2.46, "mean_Å": 2.81}}, "charge_e": -0.13, "volume_Å³": 15.2, "moment_μB": 0.0, "atoms_near": "Ta -2.16 -0.58 1.01; Ta 1.67 0.58 -1.76; Ta 0.53 0.16 2.55; Ta -1.53 -0.04 -2.22; Ta 0.29 -2.55 0.91; Ir 1.32 2.33 0.61; Ir -0.63 2.42 -1.20; Ir 0.46 -1.95 -1.95; Ir -1.19 2.00 1.65; Ta 3.00 0.49 0.82; Ir -1.90 -2.39 -0.84; Ta 2.82 -1.97 -0.74"}, "host_atoms_displaced_over_1_Å_at_the_start": {}, "rise_in_the_cell's_pressure_on_insertion_GPa": 1.74, "estimated_change_at_a_relaxed_volume_eV": {"solution_energy": -0.06, "barrier": -0.04}, "at_the_top": {"neighbours": {"Ir": {"count": 4, "shortest_Å": 2.92, "mean_Å": 3.01}, "Ta": {"count": 7, "shortest_Å": 2.51, "mean_Å": 2.73}}, "charge_e": -0.37, "volume_Å³": 16.6, "moment_μB": 0.0}, "moving_most_across_the_top": "Ta, 2.6 Å from the guest", "at_the_end": {"neighbours": {"Ir": {"count": 3, "shortest_Å": 2.69, "mean_Å": 2.73}, "Ta": {"count": 8, "shortest_Å": 2.62, "mean_Å": 2.9}}, "charge_e": -0.15, "volume_Å³": 16.6, "moment_μB": 0.0}, "jump_Å": 2.85, "neighbours_left_behind": 6, "other_atoms_that_moved_over_1_Å": ["Ta 1.8", "Ir 1.6", "Ta 1.2", "Ir 1.0"], "band": [[0.0, 0.0], [0.6, 0.66], [1.4, 1.12], [2.0, 0.65], [1.9, 0.94], [2.2, 1.52], [2.4, 1.36], [2.4, 1.39], [2.6, 1.24], [2.8, 1.04], [2.9, 0.9]], "other_bands'_tops_eV": ["2.11 (unfinished)", "2.16 (unfinished)", "3.19 (unfinished)"], "moved_with_spin": false, "rise_in_the_cell's_pressure_from_start_to_top_GPa": 0.45}}, {"cell": 2, "solution_energy_eV": {"r²SCAN": 0.25, "PBEsol": -0.07, "RPBE": 0.06}, "barrier_eV": {"r²SCAN": 1.14, "PBEsol": 1.4, "RPBE": 1.16}, "top_over_the_element_eV": {"r²SCAN": 1.39, "PBEsol": 1.33, "RPBE": 1.22}, "end_over_start_eV": {"r²SCAN": 0.75, "PBEsol": 0.92, "RPBE": 0.78}, "log10_of_the_hop's_rate_per_s": {"100 °C": {"r²SCAN": -2.5, "PBEsol": -6.0, "RPBE": -2.8, "spread": 3.5}, "400 °C": {"r²SCAN": 4.6, "PBEsol": 2.7, "RPBE": 4.4, "spread": 1.9}}, "in_r²SCAN": {"start's_distance_from_the_void_Å": 0.3, "at_the_start": {"neighbours": {"Ir": {"count": 5, "shortest_Å": 2.55, "mean_Å": 2.72}, "Ta": {"count": 6, "shortest_Å": 2.58, "mean_Å": 2.8}}, "charge_e": 0.13, "volume_Å³": 15.2, "moment_μB": 0.0, "atoms_near": "Ir 1.47 2.08 -0.01; Ta -0.45 -0.76 -2.43; Ta -2.18 0.38 1.42; Ir 2.56 -0.47 0.64; Ir -1.68 -2.13 -0.16; Ir -0.45 -1.46 2.28; Ta -1.04 2.39 -0.89; Ir -2.71 0.23 -1.06; Ta 0.82 0.86 2.66; Ta 0.94 -2.73 0.51; Ta 2.26 0.22 -1.91"}, "host_atoms_displaced_over_1_Å_at_the_start": {}, "rise_in_the_cell's_pressure_on_insertion_GPa": 2.0, "estimated_change_at_a_relaxed_volume_eV": {"solution_energy": -0.06, "barrier": -0.09}, "at_the_top": {"neighbours": {"Ir": {"count": 6, "shortest_Å": 2.54, "mean_Å": 2.8}, "Ta": {"count": 5, "shortest_Å": 2.47, "mean_Å": 2.86}}, "charge_e": 0.23, "volume_Å³": 14.7, "moment_μB": 0.0, "atoms_near": "Ta 0.63 -1.65 1.73; Ta -1.32 1.06 -1.86; Ir 1.77 0.96 1.55; Ir -2.43 -0.74 0.54; Ir -1.14 -1.97 -1.38; Ir 1.08 -0.96 -2.30; Ta 1.68 1.77 -1.30; Ta 2.73 -0.98 -0.18; Ir -0.94 0.05 2.92; Ir 0.34 3.14 0.50"}, "moving_most_across_the_top": "Ta, 2.5 Å from the guest", "at_the_end": {"neighbours": {"Ir": {"count": 5, "shortest_Å": 2.55, "mean_Å": 2.68}, "Ta": {"count": 6, "shortest_Å": 2.54, "mean_Å": 2.93}}, "charge_e": 0.31, "volume_Å³": 14.8, "moment_μB": 0.0}, "jump_Å": 2.03, "neighbours_left_behind": 5, "other_atoms_that_moved_over_1_Å": ["Ta 1.3"], "band": [[0.0, 0.0], [0.0, 0.06], [0.0, -0.01], [0.1, 0.01], [0.3, 0.25], [0.8, 0.67], [1.3, 0.84], [1.8, 1.12], [1.9, 0.78], [2.0, 0.71]], "band's_warnings": ["neb_end_point"], "other_bands'_tops_eV": ["2.05", "2.61", "3.10", "3.18", "2.55 (to no well)", "2.61 (to no well)"], "moved_with_spin": false, "rise_in_the_cell's_pressure_from_start_to_top_GPa": 0.95}}, {"cell": 2, "took_the_site_of_a_host_atom": "Ir", "solution_energy_eV": {"r²SCAN": 0.5, "PBEsol": 0.16, "RPBE": 0.33}, "barrier_eV": {"r²SCAN": 2.23, "PBEsol": 2.27, "RPBE": 2.18}, "top_over_the_element_eV": {"r²SCAN": 2.73, "PBEsol": 2.44, "RPBE": 2.5}, "end_over_start_eV": {"r²SCAN": 0.03, "PBEsol": 0.09, "RPBE": 0.08}, "log10_of_the_hop's_rate_per_s": {"100 °C": {"r²SCAN": -17.2, "PBEsol": -17.8, "RPBE": -16.5, "spread": 1.3}, "400 °C": {"r²SCAN": -3.5, "PBEsol": -3.9, "RPBE": -3.2, "spread": 0.7}}, "in_r²SCAN": {"start's_distance_from_the_void_Å": 2.5, "at_the_start": {"neighbours": {"Ir": {"count": 3, "shortest_Å": 2.54, "mean_Å": 2.78}, "Ta": {"count": 8, "shortest_Å": 2.52, "mean_Å": 2.86}}, "charge_e": -0.21, "volume_Å³": 16.7, "moment_μB": 0.0}, "host_atoms_displaced_over_1_Å_at_the_start": {"Ir": 2}, "rise_in_the_cell's_pressure_on_insertion_GPa": 1.96, "estimated_change_at_a_relaxed_volume_eV": {"solution_energy": -0.06, "barrier": -0.04}, "at_the_top": {"neighbours": {"Ir": {"count": 3, "shortest_Å": 2.43, "mean_Å": 2.62}, "Ta": {"count": 9, "shortest_Å": 2.53, "mean_Å": 3.06}}, "charge_e": 0.17, "volume_Å³": 16.1, "moment_μB": 0.0}, "moving_most_across_the_top": "Ta, 3.0 Å from the guest", "at_the_end": {"neighbours": {"Ir": {"count": 5, "shortest_Å": 2.84, "mean_Å": 3.02}, "Ta": {"count": 9, "shortest_Å": 2.61, "mean_Å": 2.97}}, "charge_e": 0.02, "volume_Å³": 16.5, "moment_μB": 0.0}, "jump_Å": 2.37, "neighbours_left_behind": 5, "other_atoms_that_moved_over_1_Å": ["Ir 2.6", "Ta 2.3"], "band": [[0.0, 0.0], [0.5, -0.05], [0.6, 0.26], [1.0, 1.5], [1.6, 2.32], [1.7, 1.97], [1.7, 2.01], [1.9, 1.97], [2.1, 1.38], [2.3, 0.58], [2.4, 0.02]], "band's_warnings": ["neb_end_point"], "other_bands'_tops_eV": ["2.75 (unfinished)", "2.88 (unfinished)", "3.71 (unfinished)"], "moved_with_spin": false, "rise_in_the_cell's_pressure_from_start_to_top_GPa": 0.5}}, {"cell": 3, "solution_energy_eV": {"r²SCAN": 0.96, "PBEsol": 0.51, "RPBE": 0.79}, "barrier_eV": {"r²SCAN": 0.77, "PBEsol": 0.79, "RPBE": 0.67}, "top_over_the_element_eV": {"r²SCAN": 1.73, "PBEsol": 1.3, "RPBE": 1.46}, "end_over_start_eV": {"r²SCAN": 0.35, "PBEsol": 0.54, "RPBE": 0.33}, "log10_of_the_hop's_rate_per_s": {"100 °C": {"r²SCAN": 2.5, "PBEsol": 2.2, "RPBE": 3.9, "spread": 1.7}, "400 °C": {"r²SCAN": 7.4, "PBEsol": 7.2, "RPBE": 8.1, "spread": 0.9}}, "in_r²SCAN": {"start's_distance_from_the_void_Å": 1.5, "at_the_start": {"neighbours": {"Ir": {"count": 6, "shortest_Å": 2.61, "mean_Å": 2.91}, "Ta": {"count": 8, "shortest_Å": 2.66, "mean_Å": 3.1}}, "charge_e": 0.46, "volume_Å³": 15.5, "moment_μB": 0.0}, "host_atoms_displaced_over_1_Å_at_the_start": {"Ir": 4, "Ta": 2}, "rise_in_the_cell's_pressure_on_insertion_GPa": 1.58, "estimated_change_at_a_relaxed_volume_eV": {"solution_energy": -0.05, "barrier": -0.03}, "at_the_top": {"neighbours": {"Ir": {"count": 5, "shortest_Å": 2.64, "mean_Å": 2.9}, "Ta": {"count": 7, "shortest_Å": 2.67, "mean_Å": 3.02}}, "charge_e": 0.22, "volume_Å³": 16.6, "moment_μB": 0.0}, "moving_most_across_the_top": "Ta, 2.7 Å from the guest", "at_the_end": {"neighbours": {"Ir": {"count": 4, "shortest_Å": 2.45, "mean_Å": 2.78}, "Ta": {"count": 7, "shortest_Å": 2.66, "mean_Å": 2.9}}, "charge_e": 0.08, "volume_Å³": 16.1, "moment_μB": 0.0}, "jump_Å": 2.45, "neighbours_left_behind": 8, "other_atoms_that_moved_over_1_Å": ["Ta 2.3", "Ir 1.9", "Ir 1.5", "Ta 1.4", "Ta 1.1"], "band": [[0.0, 0.0], [0.0, 0.11], [0.0, 0.15], [0.2, 0.2], [0.6, 0.62], [1.1], [1.5, 0.61], [1.8, 0.78], [2.1, 0.41], [2.1, 0.39], [2.5, 0.59]], "band's_warnings": ["neb_end_point"], "other_bands'_tops_eV": ["1.13 (unfinished)", "1.88 (unfinished)", "2.01 (unfinished)", "3.87 (unfinished)"], "moved_with_spin": false, "rise_in_the_cell's_pressure_from_start_to_top_GPa": 0.45}}, {"cell": 3, "solution_energy_eV": {"r²SCAN": 0.48, "PBEsol": -0.22, "RPBE": 0.28}, "barrier_eV": {"r²SCAN": 0.95, "PBEsol": 1.19, "RPBE": 0.88}, "top_over_the_element_eV": {"r²SCAN": 1.43, "PBEsol": 0.97, "RPBE": 1.16}, "end_over_start_eV": {"r²SCAN": 0.59, "PBEsol": 1.06, "RPBE": 0.64}, "log10_of_the_hop's_rate_per_s": {"100 °C": {"r²SCAN": 0.0, "PBEsol": -3.2, "RPBE": 1.0, "spread": 4.2}, "400 °C": {"r²SCAN": 6.0, "PBEsol": 4.2, "RPBE": 6.6, "spread": 2.4}}, "in_r²SCAN": {"start's_distance_from_the_void_Å": 1.6, "at_the_start": {"neighbours": {"Ir": {"count": 5, "shortest_Å": 2.53, "mean_Å": 2.8}, "Ta": {"count": 9, "shortest_Å": 2.66, "mean_Å": 3.18}}, "charge_e": 0.49, "volume_Å³": 15.0, "moment_μB": 0.0, "atoms_near": "Ir -2.42 -0.54 -0.49; Ir -0.18 2.51 0.72; Ta 0.53 -1.23 2.30; Ir 1.14 -0.81 -2.32; Ta 2.66 -0.78 0.25; Ta 0.87 1.85 -1.90; Ir 0.88 -2.79 -0.11; Ir 2.49 2.00 0.22; Ta -1.52 0.15 -2.84; Ta -2.47 -1.24 1.92; Ta -2.76 1.69 0.99; Ta 1.77 1.39 2.59; Ir -1.12 -2.49 -2.18; Ta -1.85 2.60 -1.44; Ta -1.07 1.12 3.14"}, "host_atoms_displaced_over_1_Å_at_the_start": {"Ir": 1, "Ta": 3}, "rise_in_the_cell's_pressure_on_insertion_GPa": 0.55, "estimated_change_at_a_relaxed_volume_eV": {"solution_energy": 0.0, "barrier": -0.05}, "at_the_top": {"neighbours": {"Ir": {"count": 4, "shortest_Å": 2.53, "mean_Å": 2.6}, "Ta": {"count": 6, "shortest_Å": 2.62, "mean_Å": 3.02}}, "charge_e": 0.28, "volume_Å³": 15.4, "moment_μB": 0.0}, "moving_most_across_the_top": "Ir, 2.7 Å from the guest", "at_the_end": {"neighbours": {"Ir": {"count": 4, "shortest_Å": 2.45, "mean_Å": 2.6}, "Ta": {"count": 7, "shortest_Å": 2.72, "mean_Å": 3.11}}, "charge_e": 0.45, "volume_Å³": 15.6, "moment_μB": 0.0}, "jump_Å": 2.18, "neighbours_left_behind": 7, "other_atoms_that_moved_over_1_Å": ["Ir 1.4", "Ir 1.3", "Ta 1.2", "Ir 1.1", "Ir 1.0"], "band": [[0.0, 0.0], [0.7, 0.23], [1.2, 0.43], [1.7, 0.56], [2.0, 0.61], [1.9, 0.95], [2.2, 0.48]], "other_bands'_tops_eV": ["1.13", "1.52", "2.18 (unfinished)", "4.45 (unfinished)"], "proposed_paths_that_gave_no_band": 1, "moved_with_spin": false, "rise_in_the_cell's_pressure_from_start_to_top_GPa": 1.18}}], "run_times": ["a search for paths on the learned potential PET-MAD-S 1.6 (101 atoms): 4,985 s on 16 vCPUs (AMD EPYC).", "r²SCAN relaxations and elastic bands in our DFT code, for a guest in a void, 12 runs (101 atoms): 52 to 240 s each on one H200.", "searches for saddles and their ends with a learned potential, and not DFT, 6 runs (101 atoms): 60 to 131 s each on one shared H100.", "searches for lower electronic states, and single points in r²SCAN, PBEsol and RPBE, in our DFT code, 7 runs (100 to 101 atoms): 58 to 170 s each on one H200.", "r²SCAN relaxations and elastic bands in our DFT code, for a guest in a void (101 atoms): 51 s on one H100.", "searches for lower electronic states, and single points in r²SCAN, PBEsol and RPBE, in our DFT code, 2 runs (100 to 101 atoms): 60 to 167 s each on one H100.", "r²SCAN relaxation of an element's crystal in our DFT code (1 atoms): 17 s on 8 vCPUs (AMD EPYC).", "PBEsol relaxation of an element's crystal in our DFT code (1 atoms): 13 s on 8 vCPUs (AMD EPYC).", "RPBE relaxation of an element's crystal in our DFT code (1 atoms): 13 s on 8 vCPUs (AMD EPYC)."]}